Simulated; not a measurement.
{"formula": "Ti5NbPt6", "space_group": "Cmmm", "property": "electric field gradients and quadrupole couplings", "method": {"name": "r²SCAN", "program": "dft", "known_error": "These runs use the DFT code's usual PAW data, as the ground state did."}, "notes": ["The gradients are for atoms at rest. Vzz is the tensor's principal value of largest size. A coupling is the size of eQVzz/h, for the isotope's tabulated quadrupole moment Q (Stone, IAEA, INDC(NDS)-0833, 2021). A site's number counts its element's sites in the structure's order.", "Spin–orbit coupling is left out, which can move the gradients at and beside Pt. In our tests it moved some heavy elements' by next to nothing, and Bi's in Bi₂Se₃ by over half.", "The gradients are those of the magnetic state, whose order, uneven filling of the orbitals or slight distortion can give a site a gradient or an asymmetry that the structure's symmetry forbids. Where it makes a site's atoms differ, the largest is given. An NQR line leaves out the hyperfine field of that order, which would split it.", "The remaining notes are on the crystal's structure and ground state.", "r²SCAN can give a metal moments that are too large, or that the real one lacks, and can choose the wrong order."], "caution": "Some of these results are doubtful; see the notes after them.", "values": {"sites": {"Ti1": {"Vzz_1e21_V_per_m2": -0.48, "asymmetry": 0.14, "isotope": "49Ti", "quadrupole_coupling_size_MHz": 2.88, "highest_NQR_line_MHz": 0.615}, "Ti2": {"Vzz_1e21_V_per_m2": -0.31, "asymmetry": 0.74, "isotope": "49Ti", "quadrupole_coupling_size_MHz": 1.87, "highest_NQR_line_MHz": 0.377}, "Ti3": {"Vzz_1e21_V_per_m2": 0.6, "asymmetry": 0.47, "isotope": "49Ti", "quadrupole_coupling_size_MHz": 3.61, "highest_NQR_line_MHz": 0.757}, "Nb": {"Vzz_1e21_V_per_m2": 1.56, "asymmetry": 0.94, "isotope": "93Nb", "quadrupole_coupling_size_MHz": 12.1, "highest_NQR_line_MHz": 1.86}, "Pt1": {"Vzz_1e21_V_per_m2": -6.51, "asymmetry": 0.24, "Vzz_axis": "along c"}, "Pt2": {"Vzz_1e21_V_per_m2": -5.86, "asymmetry": 0.08, "Vzz_axis": "at 39° to its shortest bond (to Ti)"}}}, "structure": {"cell": {"a": 3.969, "b": 11.909, "c": 7.854}, "sites": [["Ti", "2a", 0, 0, 0], ["Ti", "4i", 0, 0.3336, 0], ["Ti", "4j", 0, 0.3352, 0.5], ["Nb", "2d", 0, 0, 0.5], ["Pt", "4l", 0, 0.5, 0.2446], ["Pt", "8n", 0, 0.1674, 0.2478]], "relaxed_in": "r²SCAN", "starting_structure": "a calculated one from the Alexandria database"}, "ground_state": {"method": "r²SCAN", "program": "dft", "energy_above_hull_meV_per_atom": 29, "magnetic_order": "ferromagnetic", "kind_of_order_is_decided_in_this_method": false}, "notes_on_the_results": {"notes": ["At Pt1, a coarser mesh of k-points changes the gradient by 5%.", "By Löwdin's projections in the DFT code, Pt1's d orbitals hold 8.88 electrons, and dxy + dx²−y² − (dxz + dyz)/2 − dz² is 0.00, with z along the axis of Vzz; Pt2's d orbitals hold 8.89 electrons, and dxy + dx²−y² − (dxz + dyz)/2 − dz² is −0.01, with z along the axis of Vzz. These counts move charge from anions to cations, so they compare only between sites with like neighbours, and to about 0.03 electron. A positive imbalance makes Vzz more positive, but uneven p orbitals, which aren't counted, often outweigh it.", "The gradient at Pt1 and Pt2 is what is left of large parts that cancel.", "At Ti1, Ti2, Ti3 and Nb, a coarser mesh of k-points may change the gradient by up to a quarter, or by 0.04 × 10²¹ V/m² where it is small.", "We haven't compared a gradient at Pt1 and Pt2 with measurement, so the known error doesn't cover it.", "Where the asymmetry is near 1, Vzz's sign and axis say little.", "The remaining notes are on the crystal's structure and ground state.", "The magnetic order is undecided, since the lowest states are too close to rank with confidence."]}, "run_times": {"this_property": ["r²SCAN single point with electric field gradients (12 atoms, 1,120 k-points, spin-polarised): 3.3 min on 16 vCPUs (Intel Xeon).", "r²SCAN single point with electric field gradients on a coarser k-mesh as a check (12 atoms, 540 k-points, spin-polarised): 2.8 min on 4 vCPUs (Intel Xeon).", "r²SCAN single point (12 atoms, 640 k-points, spin-polarised): 92 s on 16 vCPUs (AMD EPYC).", "Together these used 89 vCPU-minutes."]}}